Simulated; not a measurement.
{"formula": "La3Co2Ga2", "space_group": "Immm", "property": "relaxed structure and formation energy", "method": {"name": "r²SCAN", "program": "dft", "known_error": "On magnetic metals in our tests, it missed measured formation enthalpies by 0.08 eV per atom and volumes by 2% on average. Its competing phases and elements may have used any of our builds. Put on one zero, their energies agreed within 0.13 meV per atom in nine of ten, but about one magnetic run in fifty ended in another state."}, "notes": ["A learned potential took the relaxation's first steps, and DFT finished it. No distortion of lower symmetry was looked for, except any that an order of spins or orbitals brings, so the crystal may be unstable against one.", "The hull is built from a list of measured and predicted phases of these elements, in the same method. Most of those were relaxed by a learned potential and then loosely by DFT, which in a few left the potential's cell as it was.", "In our tests the cohesive energies of 22 transition metals missed by 0.4 eV per atom on average, and a compound carries its elements' errors in proportion.", "The states at the Fermi level are averaged over about 0.1 eV.", "A label such as La1 counts that element's sites, in the structure's order.", "The formation energy is relative to double hcp La, ferromagnetic fcc Co (lower in r²SCAN than its usual form) and α-Ga.", "r²SCAN puts the magnetic metals Cr, Fe and Co too low in energy beside many of their compounds, so one that has been made can seem unstable, most of all where that element is among its competing phases. In our tests, the formation energies of CoSb, Co₂P, Zr₂Co, HfCo₂, FeGe, FeSi and Cr₃Si lay about 0.1 to 0.2 eV per atom above measured ones, but those of Pt's alloys with Cr or Fe (CrPt₃, FePt, FePt₃ and Fe₃Pt) lay about as far below.", "r²SCAN can give a metal moments that are too large, or that the real one lacks, and can choose the wrong order."], "caution": "Some of these results are doubtful; see the notes after them.", "values": {"formation_energy_eV_per_atom": -0.328, "energy_above_hull_meV_per_atom": 90, "cohesive_energy_eV_per_atom": 4.17, "band_gap_eV": 0.0, "states_at_fermi_level_per_eV_per_atom": 0.81, "unenhanced_sommerfeld_coefficient_mJ_per_K2_per_mol_of_atoms": 1.92, "density_g_per_cm3": 6.64, "volume_Å3_per_atom": 24.08, "magnetic_order": "antiferromagnetic", "kind_of_order_is_decided_in_this_method": true, "net_moment_μB_per_formula_unit": 0.0, "dimensions_of_bonding": 3, "is_polar": false, "nearest_neighbours_Å": {"Co–Co": 2.24, "Co–Ga": 2.49, "La–Co": 2.97, "La–Ga": 3.18}, "neighbours": {"La1": "4 Ga at 3.18 Å, 8 Co at 3.29 Å and 4 La at 3.81 Å", "La2": "2 Co at 2.97 Å, 5 Ga (4 at 3.20 and 1 at 3.38 Å) and 6 La (2 at 3.81 and 4 at 4.02 Å)", "Co": "1 Co at 2.24 Å, 2 Ga at 2.49 Å and 6 La (2 at 2.97 and 4 at 3.29 Å)", "Ga": "2 Co at 2.49 Å (123° apart) and 7 La (2 at 3.18, 4 at 3.20 and 1 at 3.38 Å)"}, "lowest_mixture_of_other_formulas": [{"formula": "La5Ga3", "space_group": "P4/ncc", "share_of_atoms": 0.483, "formation_energy_eV_per_atom": -0.557, "structure_is_from": "the Materials Project"}, {"formula": "LaCo13", "space_group": "Fm-3c", "share_of_atoms": 0.308, "formation_energy_eV_per_atom": -0.012, "structure_is_from": "the Materials Project"}, {"formula": "LaGa", "space_group": "Cmcm", "share_of_atoms": 0.209, "formation_energy_eV_per_atom": -0.69, "structure_is_from": "the Materials Project"}], "energy_above_that_mixture_meV_per_atom": 90}, "structure": {"cell": {"a": 4.374, "b": 4.375, "c": 17.623}, "sites": [["La", "2a", 0, 0, 0], ["La", "4j", 0.5, 0, 0.3226], ["Co", "4i", 0, 0, 0.4364], ["Ga", "4j", 0.5, 0, 0.1307]], "relaxed_in": "r²SCAN", "before_relaxation": {"source": "a calculated one from the Alexandria database", "space_group": "Immm", "cell": {"a": 4.237, "b": 4.418, "c": 17.865}, "sites": [["La", "2a", 0, 0, 0], ["La", "4j", 0.5, 0, 0.3258], ["Co", "4i", 0, 0, 0.4362], ["Ga", "4j", 0.5, 0, 0.132]]}}, "notes_on_the_results": {"notes": ["Another structure of this formula, one built by analogy with a form of La₃Ni₂Ga₂, in space group Pbcm, lies 2 meV per atom above the crystal, which counts as a tie, and its volume is about 8% smaller.", "In its magnetic order, a distortion strains the crystal by up to 0.2%, which is averaged out in the structure that is given."]}, "run_times": {"relaxation_and_ground_state": ["The learned potential PET-OMat, first guess at the structure, which DFT may not use (7 atoms): 7 s on 4 vCPUs (Intel Xeon).", "r²SCAN single point, 9 runs: from 8 s (7 atoms, 64 k-points, spin-polarised) to 39 s (7 atoms, 240 k-points, spin-polarised, light settings) on 4 vCPUs (AMD EPYC), summing to 3.6 min.", "r²SCAN single point, 10 runs (spin-polarised): from 10 s (14 atoms, 120 k-points, light settings) to 56 s (14 atoms, 288 k-points) on 16 vCPUs (AMD EPYC), summing to 3.2 min.", "r²SCAN relaxation, 2 runs (spin-polarised): 27 s (7 atoms, 243 k-points, 10 steps) and 60 s (14 atoms, 288 k-points, 6 steps) on 16 vCPUs (AMD EPYC).", "r²SCAN single point with band energies (14 atoms, 288 k-points, bands at 204 k-points, spin-polarised): 65 s on 16 vCPUs (AMD EPYC).", "Together these used 1.8 vCPU-hours."]}}